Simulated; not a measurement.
{"formula": "IrIn3", "space_group": "P4_2/mnm", "property": "surface energy and work function", "of": {"face": "(1 0 0)", "termination": "half a plane of In, with IrIn2 at 1.07 Å beneath it as cut"}, "method": {"name": "r²SCAN on a slab", "program": "dft", "known_error": "In our r²SCAN tests, work functions were 0.2 eV too low on average and up to 0.7 (37 faces of 16 crystals), and five elements' mean surface energies within 21% of measurement; compounds' are untested."}, "notes": ["The surface stress is rough: in our test on one face of a metal, it went from 0.8 to 1.9 N/m with the mesh and the thickness.", "The cut leaves half of one plane on each side, and a face that ends in a whole plane can have very different values.", "The cut breaks 19.6 In–In (2.98 to 3.27 Å), 11.7 Ir–In (2.65 to 2.79 Å) and 2.0 Ir–Ir (3.14 Å) bonds per nm², for the two new faces together.", "The slab is bare and stoichiometric. A learned potential (PET-OMat) chose its cut and starting positions, from which r²SCAN relaxed it. A reconstruction may have been missed, and no other thickness was tried.", "The values leave out spin–orbit coupling."], "values": {"surface_energy_J_per_m2": 0.85, "work_function_eV": 4.15, "tensile_surface_stress_averaged_over_directions_N_per_m": 1.8, "outer_atoms_move_out_from_slab_middle_A": {"In": {"least": 0.25, "greatest": 0.49}}}, "structure": {"cell": {"a": 7.039, "c": 7.262}, "sites": [["Ir", "4f", 0.158, 0.158, 0], ["In", "4c", 0, 0.5, 0], ["In", "8j", 0.3501, 0.3501, 0.2572]], "relaxed_in": "r²SCAN", "starting_structure": "a calculated one from the Materials Project", "slab": {"atoms": 64, "thickness_A": 14.1, "surface_cell": {"a": 7.26, "b": 14.08, "gamma": 90.0}}}, "ground_state": {"method": "r²SCAN", "program": "dft", "energy_above_hull_meV_per_atom": 0, "magnetic_order": "none"}, "notes_on_the_results": {"notes": ["Another cut of this face gives 0.88 J/m², as the mean of its two sides."]}, "run_times": {"this_property": ["The learned potential PET-OMat, first guess at the structure, which DFT may not use (16 atoms): 14 s on 4 vCPUs (AMD EPYC).", "The learned potential PET-OMat, screening and relaxations of candidate slabs, 3 runs (at most 112 atoms): from 57 s (1 face) to 5.3 min (13 faces) on 16 vCPUs (AMD EPYC), summing to 7.7 min.", "r²SCAN relaxation in a fixed cell, 5 runs (cell with vacuum): from 48 s (32 atoms, 36 k-points, 7 steps) to 3.1 min (48 atoms, 16 k-points, 10 steps) on 16 vCPUs (AMD EPYC), summing to 9.8 min.", "r²SCAN single point, 9 runs: from 22 s (16 atoms, 576 k-points) to 2.1 min (64 atoms, 32 k-points, cell with vacuum) on 16 vCPUs (AMD EPYC), summing to 11 min.", "Together these used 7.6 vCPU-hours.", "These runs were for 5 cuts of its faces together."]}}